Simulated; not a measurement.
{"formula": "K5ClF4", "space_group": "R-3m", "property": "orbital make-up of the electronic states", "method": {"name": "r²SCAN, with Löwdin's projections of the states", "program": "our DFT code", "known_error": "In our tests on 61 crystals, our DFT code and VASP agreed within 0.05 eV on a centre and 1 point on a share nine times in ten, but another choice of orbitals often changes a share by 10 to 60% of itself, and typically moves a centre by 0.1 eV, or by 0.3 for an early metal's d and 0.7 for a metal's p."}, "notes": ["Our DFT code projects the states on free atoms' orbitals, made orthogonal by Löwdin's method, and our own script averages over energy, so counts and shares are approximate.", "A shell's centre is the mean energy of the middle 80% of its filled states, over all its element's atoms, and its marks are the means around their 10% and 90% points. Its count includes its share of the bonds, so a formally empty shell has one too.", "What a shell has below the lowest energy that is counted, as in the 2s bands of N, O and F, is left out, so its count can be short.", "Energies are from the valence-band top, and states are counted down to −12 eV, or −17 for K 3p. A shell may have gaps between its marks, so its centre is a mean and needn't be a level. Weight in a distant band can pull a mark far out, and the centre too.", "The shares of the highest filled and the lowest empty state are means over any states that are degenerate with them. Those within 0.3 eV can differ, since a flatter band nearby can outweigh that state.", "The remaining notes are on the crystal's structure and ground state.", "The gap of a halide in r²SCAN is typically 25 to 35% too narrow, by our tests."], "caution": "Some of these results are doubtful; see the notes after them.", "structure": {"cell": {"a": 3.892, "c": 47.742}, "sites": [["K", "3a", 0, 0, 0], ["K", "6c", 0, 0, 0.2093], ["K", "6c", 0, 0, 0.3952], ["Cl", "3b", 0, 0, 0.5], ["F", "6c", 0, 0, 0.0929], ["F", "6c", 0, 0, 0.3024]], "relaxed_in": "r²SCAN", "starting_structure": "a calculated one from the Alexandria database"}, "values": {"filled_shells": {"K 3p": {"electrons_per_atom": 6.0, "centre_eV": -11.35, "lower_mark_eV": -11.6, "upper_mark_eV": -11.2}, "Cl 3p": {"electrons_per_atom": 5.8, "centre_eV": -0.74, "lower_mark_eV": -1.2, "upper_mark_eV": -0.2}, "F 2p": {"electrons_per_atom": 5.8, "centre_eV": -1.87, "lower_mark_eV": -2.1, "upper_mark_eV": -1.7}}, "shares_within_0.3_eV_of_the_valence_band_top_percent": {"Cl 3p": 98, "the rest": 1}, "shares_within_0.3_eV_of_the_conduction_band_bottom_percent": {"F 2p": 1, "the rest": 99}, "shares_of_the_highest_filled_state_percent": {"Cl 3p": 99, "the rest": 1}, "shares_of_the_lowest_empty_state_percent": {"the rest": 100}}, "ground_state": {"method": "r²SCAN", "program": "our DFT code", "energy_above_hull_meV_per_atom": 27, "magnetic_order": "none"}, "notes_on_the_results": {"notes": ["The highest energy at which K 3p holds most of the states is −10.91 eV, and the next band begins 8.60 eV above that.", "The rest of the states lies in shells that aren't named, such as most elements' outer s, or in no orbital, as between the atoms. At the conduction-band bottom it is so large that the named shells are a poor description. Most metals' empty p shells aren't projected on, so their neighbours' counts and shares take in part of that weight."]}, "run_times": {"this_property": ["Our DFT code, r²SCAN single point with density of states (10 atoms, 8×8×8 k-mesh, 17×17×17 k-mesh for the density of states): 14 s on 16 vCPUs (AMD EPYC)."]}}